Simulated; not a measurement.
{"formula": "Rb3Al2P3", "space_group": "P2_1/m", "property": "spin–orbit splittings at the band edges", "method": {"name": "r²SCAN with spin–orbit coupling", "program": "dft", "known_error": "In our tests on 11 semiconductors with no atom heavier than tellurium, r²SCAN's split-off energies were typically 5% under the measured ones (in Carrier and Wei, arXiv:cond-mat/0403409), while its gaps are usually too narrow, and its spin splittings have had only one test against measurement (Sakano et al., arXiv:1205.3005)."}, "notes": ["The bands, and so the gap, were made self-consistent with spin–orbit coupling, with no atom moved.", "The crystal has an inversion, which with time reversal keeps every level twofold, so no band's spins are split.", "Coordinates of k are in the reciprocal axes of the conventional cell.", "The remaining notes are on the crystal's structure and ground state.", "The gap in r²SCAN+rVV10 is typically 20 to 30% too narrow, by our tests."], "values": {"r²SCAN_gap_without_the_coupling_eV": 1.97, "r²SCAN_gap_with_the_coupling_eV": 1.97, "valence_top_at": "Γ", "conduction_bottom_at": "zone-boundary point k = (0.5, 0, 0)", "valence_spin_splitting_meV": 0, "valence_spin_splitting_coefficient_α_eV_Å": 0, "conduction_spin_splitting_meV": 0, "conduction_spin_splitting_coefficient_α_eV_Å": 0}, "structure": {"cell": {"a": 7.591, "b": 5.818, "c": 10.368, "beta": 109.83}, "sites": [["Rb", "2e", 0.0261, 0.25, 0.1467], ["Rb", "2e", 0.3554, 0.25, 0.9397], ["Rb", "2e", 0.9624, 0.25, 0.5912], ["Al", "4f", 0.4861, 0.4999, 0.3473], ["P", "2e", 0.3247, 0.25, 0.4652], ["P", "2e", 0.6682, 0.25, 0.2666], ["P", "2e", 0.7211, 0.25, 0.814]], "relaxed_in": "r²SCAN+rVV10", "starting_structure": "a guess, made by putting other elements into another crystal's structure, and relaxing or resizing it with learned potentials"}, "ground_state": {"method": "r²SCAN+rVV10", "program": "dft", "energy_above_hull_meV_per_atom": 0, "magnetic_order": "none"}, "notes_on_the_results": {"notes": ["Without the coupling, neither edge is a threefold level that lies clear of the other bands, so no split-off energy is given."]}, "run_times": {"this_property": ["r²SCAN single point (16 atoms, 24 k-points): 5 s on 4 vCPUs (AMD EPYC).", "r²SCAN single point (16 atoms, 96 k-points): 11 s on 16 vCPUs (Intel Xeon).", "r²SCAN single point with band energies (16 atoms, 24 k-points, bands at 64 k-points): 6 s on 16 vCPUs (AMD EPYC).", "r²SCAN single point with band energies (16 atoms, 24 k-points, bands at 21 k-points): 8 s on 4 vCPUs (AMD EPYC).", "r²SCAN+SOC single point with band energies (16 atoms, 24 k-points, with a search for the band edges over many further k-points): 16 s on 16 vCPUs (Intel Xeon).", "Together these used 9.7 vCPU-minutes."]}}